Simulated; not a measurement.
{"formula": "CsPaH2F8", "space_group": "P-3", "property": "Bader charges", "method": {"name": "r²SCAN, with Bader's analysis of the density", "program": "our DFT code", "known_error": "In our tests on over 100 crystals, our DFT code's and VASP's mean charges of an element differed by 0.01 e in the median, and by about 0.3 e at most, in perchlorates, where our DFT code's match a calculation with all the electrons."}, "notes": ["Sites are numbered by element in the order of the structure's list, and are given only where an element's atoms differ by 0.05 e or more.", "A Bader charge is not an oxidation state: in a salt it's usually smaller, and in an alloy it also counts how the atoms share the space.", "Our own script averages the atoms' charges, and gives any maximum of the density on a bond between two like atoms of a non-metal or metalloid to those atoms.", "The values leave out spin–orbit coupling.", "The remaining notes are on the crystal's structure and ground state.", "Few compounds of Pa have been made, so a missing competing phase is likelier than usual.", "Where empty 5f levels set the gap, that in r²SCAN can be far narrower than a hybrid functional's, and we haven't tested it against measurement.", "With spin–orbit coupling a gap in r²SCAN is usually too narrow, so it needn't be nearer the real one than the gap without."], "values": {"mean_charges_e": {"Cs": 0.95, "Pa": 3.27, "H": 0.76, "F": -0.72}, "charges_of_unlike_sites_e": {"F1": -0.77, "F2": -0.7}, "mean_basin_volumes_Å3": {"Cs": 35.6, "Pa": 15.7, "H": 1.1, "F": 17.0}}, "structure": {"cell": {"a": 5.214, "c": 8.421}, "sites": [["Cs", "1a", 0, 0, 0], ["Pa", "1b", 0, 0, 0.5], ["H", "2d", "1/3", "2/3", 0.2068], ["F", "2d", "1/3", "2/3", 0.0948], ["F", "6g", 0.0222, 0.3299, 0.347]], "relaxed_in": "r²SCAN", "starting_structure": "a calculated one from the Alexandria database"}, "ground_state": {"method": "r²SCAN", "program": "our DFT code", "energy_above_hull_meV_per_atom": 49, "magnetic_order": "none"}, "notes_on_the_results": {"notes": ["The basins leave out 5% of the cell, where the density is under 0.001 electrons per bohr³."]}, "run_times": {"this_property": ["Our DFT code, r²SCAN single point with Bader charges (12 atoms, 192 k-points): 21 s on 4 vCPUs (Intel Xeon)."]}}